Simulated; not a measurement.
{"formula": "Na3Tl3CoF8", "space_group": "R-3m", "property": "relaxed structure and formation energy", "method": {"name": "r²SCAN+U (U = 2.3 eV on Co)", "program": "our DFT code", "known_error": "On oxides and halides with a U in our tests, it missed measured formation enthalpies by 0.03 eV per atom and volumes by 1% on average. Its competing phases and elements may have used any of our builds. Put on one zero, their energies agreed within 0.13 meV per atom in nine of ten, but about one magnetic run in fifty ended in another state."}, "notes": ["A learned potential took the relaxation's first steps, and DFT finished it. No distortion of lower symmetry was looked for, except any that an order of spins or orbitals brings, so the crystal may be unstable against one.", "The values with spin–orbit coupling rest on a further run, with no atom moved and the spins started along c. All the others leave it out. In our tests on six compounds, our DFT code and VASP differed by 0.01 eV per atom on average in the coupling's effect on the formation energy.", "The hull is built from a list of measured and predicted phases of these elements, in the same method. Most of those were relaxed by a learned potential and then loosely by DFT, which in a few left the potential's cell as it was.", "The energies of the metals with a U, and of O₂, F₂ and Cl₂, each have a shift that is fitted to measured formation enthalpies.", "In our tests on fluorides of Cr and Co, the method favoured the metal's higher valence by about 0.2 eV per metal atom, which bears on the energy above the hull.", "A label such as F1 counts that element's sites, in the structure's order.", "The formation energy is relative to bcc Na, hcp Tl, Co's fitted energy and F₂'s fitted energy.", "Our list of phases has no other structure of this formula, so none was compared.", "In our tests on five chlorides and bromides, the gap in r²SCAN with a U was up to 1.5 eV too narrow. We have tested no fluoride, whose gap may be several eV too narrow.", "With spin–orbit coupling a gap in r²SCAN+U is usually too narrow, so it needn't be nearer the real one than the gap without.", "r²SCAN+U can choose the wrong magnetic order, or give one to a crystal that really has none."], "caution": "Some of these results are doubtful; see the notes after them.", "structure": {"cell": {"a": 6.77, "c": 18.831}, "sites": [["Na", "9d", 0.5, 0, 0.5], ["Tl", "9e", 0.5, 0, 0], ["Co", "3b", 0, 0, 0.5], ["F", "6c", 0, 0, 0.2309], ["F", "18h", 0.1484, 0.8516, 0.5595]], "relaxed_in": "r²SCAN+U (U = 2.3 eV on Co)", "before_relaxation": {"source": "a calculated one from the Alexandria database", "space_group": "R-3m", "cell": {"a": 6.915, "c": 19.051}, "sites": [["Na", "9d", 0.5, 0, 0.5], ["Tl", "9e", 0.5, 0, 0], ["Co", "3b", 0, 0, 0.5], ["F", "6c", 0, 0, 0.2315], ["F", "18h", 0.1469, 0.8531, 0.5598]]}}, "values": {"formation_energy_eV_per_atom": -2.372, "energy_above_hull_meV_per_atom": 55, "band_gap_eV": 2.01, "gap_is_direct": false, "least_direct_gap_eV": 2.05, "density_g_per_cm3": 5.95, "volume_Å3_per_atom": 16.61, "magnetic_order": "ferromagnetic", "kind_of_order_is_decided_in_this_method": false, "net_moment_μB_per_formula_unit": 3.0, "formation_energy_with_spin_orbit_eV_per_atom": -2.336, "band_gap_with_spin_orbit_eV": 1.85, "dimensions_of_bonding": 3, "is_polar": false, "nearest_neighbours_Å": {"Co–F": 2.07, "Na–F": 2.3, "Tl–F": 2.74}, "neighbours": {"Na": "6 F (2 at 2.30 and 4 at 2.35 Å) [NaF₆ octahedron, angles 74 to 106°]", "Tl": "6 F (4 at 2.74 and 2 at 2.75 Å) and 4 Tl at 3.38 Å", "Co": "6 F at 2.07 Å [CoF₆ octahedron, angles 87 to 93°]", "F1": "3 Na at 2.30 Å and 3 Tl at 2.75 Å", "F2": "1 Co at 2.07 Å, 2 Na at 2.35 Å and 2 Tl at 2.74 Å"}, "shortest_distances_of_other_pairs_Å": {"Na–Na": 3.38, "Na–Co": 3.38, "Na–Tl": 3.7, "Tl–Co": 3.7}, "lowest_mixture_of_other_formulas": [{"formula": "Tl2CoF4", "space_group": "I4/mmm", "share_of_atoms": 0.467, "formation_energy_eV_per_atom": -2.121, "structure_is_from": "the Materials Project"}, {"formula": "NaF", "space_group": "Fm-3m", "share_of_atoms": 0.4, "formation_energy_eV_per_atom": -2.962, "structure_is_from": "the Materials Project"}, {"formula": "TlF", "space_group": "Pbcm", "share_of_atoms": 0.133, "formation_energy_eV_per_atom": -1.893, "structure_is_from": "the Materials Project"}], "energy_above_that_mixture_meV_per_atom": 55}, "notes_on_the_results": {"notes": ["Another state ties with parallel spins, which are shown by convention.", "The lowest orders that were compared lie within 1 meV per magnetic atom of each other, so in this method the crystal would order only below about 10 K, if at all, unless other pairs of spins couple more strongly.", "Through its 6 F, Na shares edges with 4 Na, 4 Tl and 2 Co, and corners with 6 Tl. Through its 6 F, Tl shares edges with 4 Na, 4 Tl and 2 Co, and corners with 6 Na. Through its 6 F, Co shares edges with 6 Na and 6 Tl.", "The magnetic order is undecided, since the lowest states are too close to rank with confidence.", "Occupations of the d shells' natural orbitals, out of 1 for each spin, with U = 2.3 eV on Co: Co, majority 1.00 × 5 and minority 1.00 × 2, 0.09 × 2, 0.03.", "The electrons with a U may settle in several states, and this is the lowest that a search found in this cell.", "The band gap runs from the top of the valence bands at the zone-boundary point k = (0.5, 0, 0.5) in the minority spin to the bottom of the conduction bands at Γ in the other. The least direct gap within one spin lies at Γ. Here k is in the reciprocal axes of the conventional cell."]}, "run_times": {"relaxation_and_ground_state": ["The learned potential PET-OMat, first guess at the structure, which DFT may not use (15 atoms): 6 s on 4 vCPUs (AMD EPYC).", "Our DFT code, r²SCAN+U single point, 8 runs: from 7 s (15 atoms, 3×3×3 k-mesh, light settings) to 36 s (15 atoms, 50 k-points, spin-polarised) on 4 vCPUs (Intel Xeon), summing to 2.2 min.", "Our DFT code, r²SCAN+U single point, 2 runs (30 atoms, 16 k-points, spin-polarised, light settings): 10 to 13 s each on 16 vCPUs (Intel Xeon).", "Our DFT code, r²SCAN+U search for the lowest filling of the orbitals, 2 runs (15 atoms, 16 k-points, spin-polarised, light settings): 14 s to 2.1 min each on 4 vCPUs (Intel Xeon).", "Our DFT code, r²SCAN+U relaxation, 4 runs (spin-polarised): from 15 s (15 atoms, 200 k-points, 2 steps) to 51 s (30 atoms, 100 k-points, 2 steps) on 16 vCPUs (Intel Xeon), summing to 1.8 min.", "Our DFT code, r²SCAN+U single point (15 atoms, 50 k-points, spin-polarised): 55 s on 4 vCPUs (Intel Xeon).", "Our DFT code, r²SCAN+U single point with band energies, 2 runs (15 atoms, 200 k-points, spin-polarised): 16 s (bands at 32 k-points) and 21 s (bands at 8 k-points) on 16 vCPUs (Intel Xeon).", "Our DFT code, r²SCAN+U single point with band energies (15 atoms, 3×3×3 k-mesh, bands at 11 k-points, spin-polarised): 22 s on 4 vCPUs (Intel Xeon).", "Our DFT code, r²SCAN+U+SOC single point with band energies, 2 runs (15 atoms, 3×3×3 k-mesh): 5 s (with a search for the band edges over many further k-points) and 12 s (bands at 11 k-points) on 16 vCPUs.", "Together these used 73 vCPU-minutes."]}}